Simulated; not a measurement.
{"formula": "Zr2TiAgO", "space_group": "P4/mmm", "property": "relaxed structure and formation energy", "method": {"name": "r²SCAN", "program": "dft", "known_error": "On compounds other than oxides and halides in our tests, it missed measured formation enthalpies by 0.06 eV per atom and volumes by 1.6% on average. Its competing phases and elements may have used any of our builds. Put on one zero, their energies agreed within 0.13 meV per atom in nine of ten, but about one magnetic run in fifty ended in another state."}, "notes": ["A learned potential took the relaxation's first steps, and DFT finished it. No distortion of lower symmetry was looked for, except any that an order of spins or orbitals brings, so the crystal may be unstable against one.", "The hull is built from a list of measured and predicted phases of these elements, in the same method. Most of those were relaxed by a learned potential and then loosely by DFT, which in a few left the potential's cell as it was.", "In our tests the cohesive energies of 22 transition metals missed by 0.4 eV per atom on average, and a compound carries its elements' errors in proportion.", "The states at the Fermi level are averaged over about 0.1 eV.", "Our list of phases has no other structure of this formula, so none was compared.", "r²SCAN can give a metal moments that are too large, or that the real one lacks, and can choose the wrong order."], "values": {"formation_energy_eV_per_atom": -1.15, "energy_above_hull_meV_per_atom": 103, "cohesive_energy_eV_per_atom": 5.5, "band_gap_eV": 0.0, "states_at_fermi_level_per_eV_per_atom": 0.6, "unenhanced_sommerfeld_coefficient_mJ_per_K2_per_mol_of_atoms": 1.42, "density_g_per_cm3": 7.14, "volume_Å3_per_atom": 16.48, "magnetic_order": "antiferromagnetic", "kind_of_order_is_decided_in_this_method": true, "net_moment_μB_per_formula_unit": 0.0, "dimensions_of_bonding": 3, "is_polar": false, "nearest_neighbours_Å": {"Ti–O": 2.02, "Zr–O": 2.26, "Zr–Ag": 3.03}, "neighbours": {"Zr": "2 O at 2.26 Å (180° apart), 4 Ti at 3.03 Å, 4 Ag at 3.03 Å and 4 Zr at 3.19 Å", "Ti": "2 O at 2.02 Å (180° apart), 8 Zr at 3.03 Å and 4 Ag at 3.19 Å", "Ag": "8 Zr at 3.03 Å and 4 Ti at 3.19 Å [cuboctahedron]", "O": "2 Ti at 2.02 Å (180° apart) and 4 Zr at 2.26 Å [OTi₂Zr₄ octahedron]"}, "lowest_mixture_of_other_formulas": [{"formula": "ZrAg", "space_group": "P4/nmm", "share_of_atoms": 0.4, "formation_energy_eV_per_atom": -0.123, "structure_is_from": "the Materials Project"}, {"formula": "ZrTi2O", "space_group": "Cmmm", "share_of_atoms": 0.4, "formation_energy_eV_per_atom": -1.557, "structure_is_from": "the Materials Project"}, {"formula": "ZrO", "space_group": "P-62m", "share_of_atoms": 0.2, "formation_energy_eV_per_atom": -2.905, "structure_is_by_analogy": true}], "energy_above_that_mixture_meV_per_atom": 103}, "structure": {"cell": {"a": 4.512, "c": 4.049}, "sites": [["Zr", "2e", 0, 0.5, 0.5], ["Ti", "1a", 0, 0, 0], ["Ag", "1c", 0.5, 0.5, 0], ["O", "1b", 0, 0, 0.5]], "relaxed_in": "r²SCAN", "before_relaxation": {"source": "a calculated one from the Alexandria database", "space_group": "P4/mmm", "cell": {"a": 4.54, "c": 4.069}, "sites": [["Zr", "2e", 0, 0.5, 0.5], ["Ti", "1a", 0, 0, 0], ["Ag", "1c", 0.5, 0.5, 0], ["O", "1b", 0, 0, 0.5]]}}, "notes_on_the_results": {"notes": ["The formation energy is relative to ω-Zr (lower in r²SCAN than its usual form), ω-Ti (lower in r²SCAN than its usual form), fcc Ag and O₂ molecules."]}, "run_times": {"relaxation_and_ground_state": ["The learned potential PET-MAD, first guess at the structure, which DFT may not use (5 atoms): 7 s on 4 vCPUs (AMD EPYC).", "r²SCAN single point, 10 runs: from 6 s (5 atoms, 384 k-points, light settings) to 29 s (10 atoms, 512 k-points, spin-polarised) on 4 vCPUs (Intel Xeon), summing to 2.8 min.", "r²SCAN relaxation (5 atoms, 432 k-points, spin-polarised, 5 steps): 18 s on 4 vCPUs (Intel Xeon).", "r²SCAN relaxation (10 atoms, 216 k-points, spin-polarised, 4 steps): 8 s on 16 vCPUs (Intel Xeon).", "r²SCAN single point with band energies (10 atoms, 512 k-points, bands at 144 k-points, spin-polarised): 31 s on 16 vCPUs (Intel Xeon).", "Together these used 23 vCPU-minutes."]}}